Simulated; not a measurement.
{"formula": "PmTm3S6", "space_group": "P2_1/m", "property": "effective masses", "method": {"name": "r²SCAN without spin–orbit coupling or phonons, as the bare bands' conductivity masses, averaged over each edge's carriers at 300 K", "program": "Our DFT code and BoltzTraP2 26.3.1", "known_error": "We have no test with 4f electrons in the core, and in our tests against HSE06 with spin–orbit coupling, r²SCAN's mean masses were 8% off for the electrons of 12 semiconductors and 13% off for the holes of nine, which were mostly too light."}, "notes": ["A carrier's mass is the harmonic mean over directions.", "The distance to the next band is the least at one k-point, among the states within 0.1 eV of the edge.", "Real 4f levels, which are left out, can lie within the gap, and then take the place of a band edge.", "The remaining notes are on the crystal's structure and ground state.", "Pm and Tm are calculated as trivalent, with their 4f electrons held in the core, so those moments and levels are left out. Their PAW files are pslibrary's, regenerated with an added f projector that was set by agreement with VASP.", "Tm's empty 4f level may really lie below the conduction band, and narrow the gap.", "The gap in r²SCAN is typically 20 to 30% too narrow, by our tests."], "structure": {"cell": {"a": 10.942, "b": 3.927, "c": 11.203, "beta": 108.91}, "sites": [["Pm", "2e", 0.0487, 0.25, 0.1951], ["Tm", "2e", 0.1614, 0.25, 0.5866], ["Tm", "2e", 0.4405, 0.25, 0.3328], ["Tm", "2e", 0.6804, 0.25, 0.0018], ["S", "2e", 0.118, 0.25, 0.9636], ["S", "2e", 0.3945, 0.25, 0.5588], ["S", "2e", 0.4775, 0.25, 0.112], ["S", "2e", 0.7351, 0.25, 0.7721], ["S", "2e", 0.8029, 0.25, 0.2512], ["S", "2e", 0.9184, 0.25, 0.5934]], "relaxed_in": "r²SCAN", "starting_structure": "a calculated one from the Alexandria database"}, "values": {"electron_mass_mₑ": 0.7, "electron_masses_by_direction_mₑ": {"along b": 0.4, "at 14° from the normal to the ab plane": 0.9, "at 14° from a": 1.5}, "electron_density_of_states_mass_mₑ": 0.8, "effective_density_of_conduction_states_at_300_K_per_cm3": 1.8e+19, "conduction_bottom_at": "Γ", "distance_to_the_next_conduction_band_eV": 0.63, "hole_mass_mₑ": 0.73, "hole_masses_by_direction_mₑ": {"at 3° from [10−1]": 0.34, "along b": 1.5, "at 4° from [101]": 2.0}, "hole_density_of_states_mass_mₑ": 1.0, "effective_density_of_valence_states_at_300_K_per_cm3": 2.5e+19, "valence_top_at": "Γ", "distance_to_the_next_valence_band_eV": 0.33}, "ground_state": {"method": "r²SCAN", "program": "our DFT code", "energy_above_hull_meV_per_atom": 0, "magnetic_order_without_4f_moments": "none"}, "run_times": {"this_property": ["Our DFT code, r²SCAN single point with band energies, 6 runs (20 atoms, 24 k-points): from 11 s (bands at 190 k-points) to 36 s (bands at 320 k-points) on 16 vCPUs, summing to 2.0 min.", "BoltzTraP2, band interpolation and Boltzmann transport (20 atoms, 5 bands, 588 irreducible k-points): 20 s on 4 vCPUs (AMD EPYC).", "Together these used 33 vCPU-minutes."]}}